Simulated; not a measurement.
{"material": "amorphous Fe₅₅P₂₄Co₂₁", "nominal_atomic_percent": {"Co": 21.0, "Fe": 55.0, "P": 24.0}, "how_its_cells_were_made": "The learned potential PET-OMat-S 1.0 cooled 4 melts of about 100 atoms (starting temperature 1500 to 1800 K) at 16 to 20 K/ps, with its pressure corrected to DFT's, to 45% of their starting temperature, and then to 300 K in a few ps. VASP, in r²SCAN at one k-point, with collinear spin from a ferromagnetic start, then relaxed each glass's atoms and volume at 0 K. So fast a quench leaves more disorder than a real glass has, and the composition may really crystallise or unmix.", "cell": "Number 1 of 4. One cell's values scatter about the glass's.", "atoms_in_the_cell": {"Co": 21, "Fe": 54, "P": 23}, "structure": {"method": "A learned potential's quench, relaxed in r²SCAN by VASP.", "cubic_cell_side_angstrom": 10.395, "positions_angstrom": {"Co": [[6.73, 6.54, 4.05], [9.28, 9.59, 1.95], [1.61, 9.26, 8.19], [0.08, 9.98, 10.11], [4.97, 1.41, 7.04], [8.94, 5.45, 3.49], [8.27, 7.06, 8.07], [3.7, 0.64, 9.15], [8.76, 6.92, 5.49], [0.26, 3.79, 0.89], [9.33, 7.57, 0.03], [2.62, 5.64, 6.05], [2.57, 9.24, 0.19], [0.71, 4.2, 7.3], [2.42, 5.08, 3.39], [9.75, 5.31, 9.2], [0.37, 5.56, 5.1], [7.5, 1.08, 7.55], [2.64, 5.22, 0.77], [8.18, 8.93, 4.36], [4.33, 3.64, 6.15]], "Fe": [[6.43, 5.32, 1.75], [4.22, 6.98, 10.39], [9.88, 1.53, 1.22], [6.34, 3.37, 7.87], [4.09, 7.21, 4.33], [7.35, 0.93, 1.08], [8.71, 3.14, 7.63], [9.99, 0.31, 7.79], [4.21, 3.6, 1.9], [1.66, 3.34, 5.16], [2.71, 2.91, 10.17], [4.33, 9.79, 5.25], [9.08, 0.83, 5.64], [7.81, 9.4, 9.38], [1.35, 10.39, 2.09], [8.7, 5.32, 0.93], [2.99, 4.46, 8.12], [0.28, 1.82, 3.78], [5.32, 9.49, 0.01], [0.28, 2.35, 9.15], [2.2, 9.26, 4.04], [3.94, 8.54, 8.54], [5.08, 5.96, 8.06], [6.68, 0.11, 5.37], [6.88, 7.05, 0.14], [8.2, 0.97, 3.39], [6.12, 2.35, 3.14], [5.11, 4.36, 10.1], [1.48, 0.4, 5.73], [5.8, 10.33, 2.73], [8.24, 7.32, 2.37], [8.49, 3.17, 2.39], [1.48, 7.1, 9.82], [8.18, 9.15, 6.87], [5.04, 4.78, 3.96], [2.54, 7.54, 2.15], [0.63, 6.78, 7.31], [7.0, 2.57, 5.57], [9.31, 3.49, 5.14], [6.14, 1.35, 9.45], [0.08, 8.72, 5.93], [7.34, 5.14, 9.13], [7.05, 5.08, 6.3], [5.79, 9.82, 7.74], [0.43, 6.06, 1.83], [1.93, 2.51, 2.05], [3.4, 1.05, 3.38], [6.27, 7.72, 6.26], [5.41, 7.85, 2.09], [4.47, 1.32, 1.05], [8.3, 3.19, 10.21], [2.42, 2.13, 7.4], [10.38, 7.82, 3.49], [2.68, 8.22, 6.2]], "P": [[2.86, 6.75, 8.01], [5.92, 8.58, 4.17], [6.16, 7.82, 8.61], [10.2, 10.01, 3.97], [1.84, 7.01, 4.4], [9.94, 8.48, 8.45], [9.23, 5.32, 6.99], [3.28, 10.31, 7.14], [8.7, 1.11, 9.51], [4.33, 2.73, 8.64], [0.59, 8.32, 1.27], [4.89, 5.83, 5.86], [4.96, 1.58, 4.93], [7.26, 9.06, 1.25], [3.52, 3.21, 4.06], [3.72, 9.51, 2.07], [0.35, 4.11, 3.18], [7.21, 4.26, 4.01], [6.33, 2.96, 1.0], [4.22, 5.95, 2.22], [1.28, 4.5, 9.51], [1.82, 0.95, 10.38], [0.27, 2.18, 6.62]]}}, "density": {"method": "The volume that VASP's r²SCAN gave after the learned potential's quench.", "known_error": "Against 31 measured amorphous metals it was 3% high on average, and its root-mean-square error in a change was 9%.", "g_per_cm3": 7.34}}